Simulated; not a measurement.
{"formula": "Sc3PdC4", "space_group": "Immm", "property": "electric field gradients and quadrupole couplings", "method": {"name": "r²SCAN", "program": "our DFT code", "known_error": "In our tests on 74 crystals, 83 quadrupole couplings of various elements lay typically 10% from the measured ones, and within 25% four times in five, though small ones can be far off."}, "notes": ["The gradients are for atoms at rest. Vzz is the tensor's principal value of largest size. A coupling is the size of eQVzz/h, for the isotope's tabulated quadrupole moment Q (Stone, IAEA, INDC(NDS)-0833, 2021). A site's number counts its element's sites in the structure's order.", "The gradient at Pd is what is left of large parts that cancel. In our repeats of gradients over 0.3 × 10²¹ V/m² that passed our other checks, our DFT code's and VASP's sizes differed by over a quarter at 3 of 36 sites of Pd and 12 of 55 of Pt."], "caution": "Some of these results are doubtful; see the notes after them.", "structure": {"cell": {"a": 3.43, "b": 4.505, "c": 12.177}, "sites": [["Sc", "2a", 0, 0, 0], ["Sc", "4j", 0.5, 0, 0.3107], ["Pd", "2c", 0.5, 0.5, 0], ["C", "8l", 0, 0.3397, 0.3707]], "relaxed_in": "r²SCAN", "starting_structure": "a calculated one from the Alexandria database"}, "values": {"sites": {"Sc1": {"Vzz_1e21_V_per_m2": -2.44, "asymmetry": 0.54, "Vzz_axis": "along b", "isotope": "45Sc", "quadrupole_coupling_size_MHz": 13.0, "highest_NQR_line_MHz": 2.7}, "Sc2": {"Vzz_1e21_V_per_m2": 1.92, "asymmetry": 0.81, "Vzz_axis": "along a", "isotope": "45Sc", "quadrupole_coupling_size_MHz": 10.2, "highest_NQR_line_MHz": 2.04}, "Pd": {"Vzz_1e21_V_per_m2": -1.32, "asymmetry": 0.95, "isotope": "105Pd", "quadrupole_coupling_size_MHz": 21.1, "highest_NQR_line_MHz": 5.63}, "C": {"Vzz_1e21_V_per_m2": -1.42, "asymmetry": 0.12}}}, "ground_state": {"method": "r²SCAN", "program": "our DFT code", "energy_above_hull_meV_per_atom": 75, "magnetic_order": "none"}, "notes_on_the_results": {"notes": ["At Pd and C, a coarser mesh of k-points may change the gradient by up to a quarter, or by 0.04 × 10²¹ V/m² where it is small.", "Where the asymmetry is near 1, Vzz's sign and axis say little."]}, "run_times": {"this_property": ["Our DFT code, r²SCAN single point with electric field gradients, 2 runs (8 atoms): 10 s (4,608 k-points) and 10 s (2,160 k-points) on 16 vCPUs (AMD EPYC)."]}}